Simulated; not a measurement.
{"formula": "YFe2B2", "space_group": "I4/mmm", "property": "surface energy and work function", "of": {"face": "(0 0 1)", "terminations": ["Y, with B at 1.33 Å beneath it as cut", "B, with 2 Fe at 1.16 Å beneath it as cut"]}, "method": {"name": "r²SCAN on a slab", "program": "dft", "known_error": "In our r²SCAN tests on four faces of Fe and Ni, work functions were 0.25 to 1.0 eV too low, and Fe's mean surface energy matched measurement; other magnets' are untested."}, "notes": ["The slab was started in the crystal's magnetic order, and no other was tried at the face.", "The surface stress is rough: in our test on one face of a metal, it went from 0.8 to 1.9 N/m with the mesh and the thickness.", "The moments are sizes, for each element's outermost atoms, however deep those lie. Each is within a sphere whose radius is about 0.4 of its atom's shortest bond, so a change in that bond at the face changes the value by that alone.", "The cut breaks 33.4 Y–B (2.78 Å) and 33.4 Y–Fe (3.03 Å) bonds per nm², for the two new faces together.", "The slab's two sides differ, so its energy and stress are their means, and any pair of numbers is in the order of the terminations.", "The slab is bare and stoichiometric. A learned potential (PET-OMat) chose its cut and starting positions, from which r²SCAN relaxed it, with its middle held. A reconstruction may have been missed, and no other thickness was tried.", "The remaining notes are on the crystal's structure and ground state.", "r²SCAN puts the magnetic metals Cr, Fe and Co too low in energy beside many of their compounds, so one that has been made can seem unstable, most of all where that element is among its competing phases.", "r²SCAN can give a metal moments that are too large, or that the real one lacks, and can choose the wrong order."], "caution": "The crystal's structure or ground state is in some doubt; see the notes after the results.", "structure": {"cell": {"a": 3.461, "c": 9.954}, "sites": [["Y", "2a", 0, 0, 0], ["Fe", "4d", 0, 0.5, 0.25], ["B", "4e", 0, 0, 0.3667]], "relaxed_in": "r²SCAN", "starting_structure": "a calculated one from the Materials Project", "slab": {"atoms": 15, "thickness_A": 14.9, "surface_cell": {"a": 3.46, "b": 3.46, "gamma": 90.0}}}, "values": {"mean_surface_energy_J_per_m2": 2.1, "work_function_eV": [3.28, 5.47], "mean_tensile_surface_stress_averaged_over_directions_N_per_m": -0.8, "outer_atoms_move_out_from_slab_middle_A": [{"Y": -0.08}, {"B": -0.3}], "moment_within_spheres_of_topmost_atoms_μB": [{"Fe": 1.81}, {"Fe": 1.44}], "their_moment_within_spheres_in_the_crystal_μB": [{"Fe": 1.69}, {"Fe": 1.69}]}, "ground_state": {"method": "r²SCAN", "program": "dft", "energy_above_hull_meV_per_atom": 48, "magnetic_order": "ferromagnetic", "kind_of_order_is_decided_in_this_method": false}, "notes_on_the_results": {"notes": ["Another cut of this face gives 2.3 J/m².", "The remaining notes are on the crystal's structure and ground state.", "Learned potentials relaxed some other structures of this formula and put them higher, and DFT didn't calculate them, so one may still be lower.", "The magnetic order is undecided, since the lowest states are too close to rank with confidence."]}, "run_times": {"this_property": ["The learned potential PET-OMat, first guess at the structure, which DFT may not use (5 atoms): 13 s on 4 vCPUs (AMD EPYC).", "The learned potential PET-OMat, screening and relaxations of candidate slabs, 3 runs (at most 96 atoms): from 36 s (1 face) to 98 s (13 faces) on 16 vCPUs, summing to 3.2 min.", "r²SCAN relaxation in a fixed cell, 5 runs (spin-polarised, cell with vacuum): from 24 s (15 atoms, 121 k-points, 5 steps) to 2.0 min (40 atoms, 44 k-points, 7 steps) on 16 vCPUs (AMD EPYC), summing to 6.0 min.", "r²SCAN single point, 8 runs (spin-polarised): from 30 s (15 atoms, 256 k-points, cell with vacuum) to 1.9 min (40 atoms, 96 k-points, cell with vacuum) on 16 vCPUs (AMD EPYC), summing to 9.1 min.", "r²SCAN single point, 2 runs (5 atoms, 3,584 k-points, spin-polarised): 63 s to 2.0 min each on 4 vCPUs (AMD EPYC).", "Together these used 5.1 vCPU-hours.", "These runs were for 5 cuts of its faces together."]}}